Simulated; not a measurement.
{"material": "amorphous SiO₂/largely crystalline HfO₂ with an oxide layer of V, at 10.9×10¹⁴ cations/cm²", "family": "thinner and thicker dipole layers between amorphous silica and largely crystalline hafnia", "design": {"dopant": "V", "codopant": null, "share": 50, "cations": 12}, "added_cations_1e14_per_cm2": {"V": 10.88}, "method": "Learned potentials made this structure. NEP89 quenched the two films, and PET-MAD relaxed them, and then, with every mass set to 25 u, melted the middle of the stack at 5000 K, held it at 3200 K for 4.5 ps, cooled it to 1400 K in 9 ps and then to 100 K, and relaxed it. r²SCAN at 500 eV (PAW, Γ point, dipole correction) then relaxed it for up to 12 steps, towards 0.12 eV/Å. Atoms tagged 0 stayed where the potentials put them, and those tagged 2 moved as one body. The undoped stacks' and crystalline oxides' values were calculated beforehand in the DFT code, with the same PAW files. A threshold shift is the vacuum step of a blank, which is the same stack with a layer of HfO₂, less this stack's. Each film's order is measured by the strongest Bragg peak of its outermost 12 cations, which is 1 in a perfect crystal. With only that many atoms, even a glass has a sizeable peak by chance. They are mostly atoms that are held during the melt, so either film can be less ordered nearer the layer. A cell counts only if a chain of bonds to oxygen joins the silica to the hafnia. By our own rule, a bond is within 1.25 times the sum of two covalent radii, or 3.1 Å for Ag, Cd, Hg, Tl, Pb, Bi and Po. This test wasn't applied to the blank's cells, or to those of the check against measurements. The blank's layer has as many cations as this one. What HSE06 adds to the blank is taken from a blank with eight.", "check_against_measurements": "At this dose the method failed its check. With La, Al and Y, mean shifts from the blank were 0.37 V off, where predicting no shift gives 0.29, though the three came out in the measured order. From the stack with no layer, which wasn't the check's zero, they were 0.20 V off. The measured values were interpolated or scaled from other doses, and the other elements and quantities are unchecked at this one. No measured shift was compared for V.", "limits": "There is no silicon channel, gate metal or fixed charge, and the layer was put at the interface by hand. The potentials have no explicit long-range electrostatics. PET-MAD's energies favour large dipoles more than r²SCAN's do, so it probably exaggerates differences between layers. The slab's free faces can set its gap. The melt's height is fixed by an assumed volume for each oxide, which the added thickness mostly repeats.", "zero_of_the_shifts": "The blank only adds HfO₂ to HfO₂, which should shift nothing, yet its vacuum step lies 0.41 ± 0.05 V from that of the stack with no layer, for an unknown cause. So the zero of these shifts is unsure by about that much, and those from the blank were mostly more negative than the measured ones.", "threshold_shift_of_all_cells_V": {"mean": -0.652, "standard_error": 0.079, "cells": 111, "mean_from_the_stack_with_no_layer": -0.259}, "r2SCAN": {"vacuum_step_hafnia_less_silica_eV": -0.585, "slab_gap_eV": 1.434, "highest_filled_state_shares": {"O": 0.95, "Si": 0.0, "Hf": 0.05, "V": 0.0}, "lowest_empty_state_shares": {"O": 0.26, "Si": 0.01, "Hf": 0.0, "V": 0.73}, "threshold_shift_V": -1.163, "largest_force_left_eV_per_angstrom": 0.106, "dopants": {"V": {"effective_coordination_number": 3.89, "oxygen_bond_angstrom": 1.722, "share_of_its_oxygens_on_Si": 0.22, "share_of_its_oxygens_on_Hf": 0.19}}, "strongest_Bragg_peak_of_the_outermost": {"Hf": 1.0, "Si": 0.58}, "fewest_bonds_to_cut_to_part_the_films": 5, "Si_O_Si_bridges": 44, "oxygens_on_one_Si": 8, "O_O_bonds": 0}, "structure_from_the_learned_potentials": {"cell_angstrom": [10.5, 10.5, 32.0], "elements": "O Si O O O Si Si Si Si O O Si O O O O Si O O O O O O Si O Si O O O O O Si O O O O Si O O Si O O Si O Si Si O O O Si Si Si Si O Si Si O Si O O O Si Si O O O O O O O O O O Hf O O O Hf Hf Hf O O O Hf O O O O Hf Hf Hf Hf O Hf Hf O O O O O Hf Hf O O O Hf Hf Hf O O O O O O O Hf O O O O O O O Hf O O Hf Hf Hf O O Hf O O O O Hf O O O O O O Hf O O V O V V O O O O O O O V O O O O V O O O V V V V O O O O O O O V O O O O O V O V", "tags": "100111011111110000011000110101110111101010111000010100011101000001110001222211122121211111112122112221212221222211121112211212122111221122112212111111111111111111111111111111111111111111", "positions_angstrom": [[4.534, 9.634, 12.068], [4.524, 10.298, 5.962], [1.972, 4.996, 6.508], [3.181, 10.401, 9.935], [2.494, 4.09, 11.862], [6.016, 6.108, 11.373], [3.104, 3.962, 7.079], [10.196, 6.643, 13.646], [5.877, 9.169, 11.246], [0.668, 8.158, 10.697], [8.718, 7.304, 13.387], [0.583, 8.933, 12.126], [1.483, 10.408, 18.375], [9.422, 3.816, 10.987], [4.598, 0.019, 7.6], [3.506, 0.895, 5.299], [0.924, 6.164, 6.974], [7.426, 4.479, 6.356], [9.435, 8.549, 8.672], [0.377, 5.556, 12.643], [8.619, 1.645, 12.198], [1.912, 10.171, 6.904], [0.801, 6.593, 8.543], [9.848, 1.529, 6.307], [0.643, 7.951, 13.436], [7.716, 7.662, 14.632], [3.828, 8.836, 5.738], [0.397, 2.914, 12.895], [4.62, 3.964, 6.411], [4.584, 3.174, 13.198], [4.832, 5.848, 10.287], [10.323, 7.454, 9.512], [3.237, 8.404, 8.257], [8.592, 4.011, 13.466], [6.604, 3.799, 14.908], [1.954, 4.46, 14.413], [3.204, 10.455, 11.557], [7.57, 10.186, 7.556], [2.598, 2.369, 18.929], [2.565, 8.672, 6.782], [9.714, 9.789, 12.152], [9.697, 3.078, 6.713], [9.364, 3.043, 12.395], [6.376, 7.657, 11.426], [3.702, 3.006, 11.842], [2.15, 1.126, 6.182], [9.974, 0.565, 7.62], [9.91, 5.659, 6.59], [6.497, 2.114, 6.943], [4.696, 4.476, 9.439], [7.138, 0.727, 6.372], [8.566, 0.203, 11.481], [8.919, 4.444, 7.061], [8.658, 4.427, 8.68], [4.135, 9.626, 8.885], [8.65, 4.971, 10.184], [5.49, 9.243, 9.668], [1.31, 4.255, 12.952], [6.092, 4.233, 8.558], [1.889, 9.849, 12.231], [2.488, 2.455, 7.078], [8.942, 10.105, 8.438], [6.124, 3.7, 7.014], [1.508, 7.546, 6.3], [8.492, 1.073, 5.527], [7.223, 5.151, 10.912], [8.797, 0.307, 9.885], [9.308, 6.437, 10.234], [3.309, 4.565, 8.544], [6.03, 0.002, 5.426], [0.724, 1.404, 5.45], [4.563, 3.245, 10.496], [3.586, 2.706, 24.883], [5.336, 3.823, 25.164], [0.089, 5.233, 24.682], [5.329, 5.194, 26.633], [1.75, 6.6, 22.705], [7.11, 0.245, 22.524], [7.092, 5.517, 22.604], [7.088, 1.24, 26.274], [7.086, 10.483, 24.692], [9.024, 1.324, 22.483], [1.835, 10.444, 26.646], [5.342, 2.85, 21.439], [7.083, 7.957, 24.875], [5.199, 9.337, 22.851], [1.881, 9.308, 23.001], [1.797, 2.46, 15.975], [1.69, 7.956, 21.165], [3.522, 0.26, 22.584], [0.03, 5.417, 22.537], [1.97, 3.022, 21.335], [3.574, 5.234, 24.682], [8.613, 2.934, 21.294], [8.839, 3.822, 25.167], [8.832, 5.196, 26.634], [3.325, 9.082, 17.214], [5.377, 4.105, 23.092], [8.841, 10.444, 26.644], [5.336, 10.445, 26.647], [5.333, 9.075, 25.174], [3.599, 5.628, 22.602], [3.583, 10.482, 24.69], [5.395, 6.64, 22.843], [0.088, 2.707, 24.885], [3.579, 6.485, 26.268], [1.836, 3.824, 25.171], [0.2, 0.163, 22.546], [0.088, 10.484, 24.686], [0.082, 7.958, 24.878], [5.34, 2.387, 26.693], [1.828, 7.637, 26.697], [8.759, 4.093, 23.034], [7.14, 9.369, 21.094], [7.003, 1.64, 21.054], [3.587, 1.237, 26.274], [9.538, 0.113, 17.249], [8.838, 6.634, 22.836], [3.358, 8.385, 14.62], [1.839, 2.386, 26.701], [5.334, 7.634, 26.696], [0.045, 9.28, 21.081], [3.703, 4.187, 21.227], [7.081, 6.487, 26.263], [1.796, 4.756, 19.788], [7.079, 5.233, 24.678], [5.507, 8.017, 21.295], [8.834, 9.075, 25.17], [0.088, 1.236, 26.274], [3.635, 7.184, 21.157], [1.814, 1.444, 22.846], [8.838, 8.065, 21.322], [7.09, 2.708, 24.88], [8.829, 7.637, 26.695], [7.005, 4.159, 21.139], [1.845, 4.141, 23.031], [1.832, 9.075, 25.171], [3.581, 7.958, 24.884], [4.217, 5.022, 15.224], [2.852, 9.781, 20.693], [1.833, 5.195, 26.644], [8.837, 2.387, 26.701], [8.848, 9.33, 23.027], [0.082, 6.489, 26.267], [1.752, 7.282, 19.097], [10.448, 6.744, 20.946], [0.259, 1.1, 16.302], [5.0, 0.013, 15.201], [1.357, 5.74, 18.594], [4.187, 2.268, 18.252], [7.073, 10.14, 11.686], [8.548, 3.893, 16.489], [5.263, 3.018, 19.244], [9.856, 1.615, 15.13], [5.14, 8.503, 19.208], [3.191, 1.503, 11.951], [1.231, 10.316, 15.583], [8.292, 4.736, 15.033], [7.125, 6.863, 20.977], [5.49, 8.239, 16.465], [3.609, 1.648, 21.063], [2.151, 4.949, 17.131], [5.021, 8.943, 14.941], [7.276, 6.168, 15.197], [0.893, 1.273, 20.558], [8.75, 8.475, 18.81], [5.07, 9.383, 17.844], [9.486, 3.702, 17.987], [5.295, 4.478, 14.111], [2.675, 3.858, 15.931], [8.378, 8.447, 15.893], [0.102, 2.522, 17.665], [6.807, 10.015, 17.706], [10.13, 5.292, 18.338], [6.456, 8.443, 13.996], [9.827, 5.726, 14.987], [0.007, 3.775, 21.232], [8.392, 9.337, 17.468], [5.315, 1.343, 22.875], [4.43, 0.529, 18.381], [4.167, 2.998, 16.696], [1.251, 7.626, 16.301], [8.569, 3.1, 19.211], [2.196, 0.596, 19.615], [5.576, 5.7, 12.878], [2.209, 8.841, 15.925]]}, "structure_after_r2SCAN": {"cell_angstrom": [10.5, 10.5, 32.0], "elements": "O Si O O O Si Si Si Si O O Si O O O O Si O O O O O O Si O Si O O O O O Si O O O O Si O O Si O O Si O Si Si O O O Si Si Si Si O Si Si O Si O O O Si Si O O O O O O O O O O Hf O O O Hf Hf Hf O O O Hf O O O O Hf Hf Hf Hf O Hf Hf O O O O O Hf Hf O O O Hf Hf Hf O O O O O O O Hf O O O O O O O Hf O O Hf Hf Hf O O Hf O O O O Hf O O O O O O Hf O O V O V V O O O O O O O V O O O O V O O O V V V V O O O O O O O V O O O O O V O V", "tags": "100111011111110000011000110101110111101010111000010100011101000001110001222211122121211111112122112221212221222211121112211212122111221122112212111111111111111111111111111111111111111111", "positions_angstrom": [[4.533, 9.529, 12.062], [4.524, 10.298, 5.962], [1.972, 4.996, 6.508], [3.194, 10.39, 9.956], [2.622, 3.998, 12.027], [6.039, 6.051, 11.411], [3.104, 3.962, 7.079], [10.252, 6.537, 13.702], [5.882, 9.112, 11.235], [0.676, 8.137, 10.695], [8.763, 7.187, 13.446], [0.589, 8.873, 12.143], [1.556, 10.5, 18.459], [9.448, 3.797, 11.003], [4.598, 0.019, 7.6], [3.506, 0.895, 5.299], [0.924, 6.164, 6.974], [7.426, 4.479, 6.356], [9.435, 8.549, 8.672], [0.497, 5.425, 12.775], [8.637, 1.592, 12.192], [1.912, 10.171, 6.904], [0.801, 6.593, 8.543], [9.848, 1.529, 6.307], [0.665, 7.862, 13.427], [7.787, 7.524, 14.723], [3.828, 8.836, 5.738], [0.455, 2.78, 12.833], [4.62, 3.964, 6.411], [4.864, 3.093, 13.094], [4.825, 5.754, 10.367], [10.319, 7.448, 9.514], [3.237, 8.404, 8.257], [8.693, 3.888, 13.531], [6.696, 3.691, 14.99], [1.925, 4.126, 14.59], [3.222, 10.388, 11.582], [7.57, 10.186, 7.556], [2.72, 2.277, 19.019], [2.565, 8.672, 6.782], [9.71, 9.72, 12.169], [9.697, 3.078, 6.713], [9.416, 2.974, 12.387], [6.388, 7.605, 11.419], [3.813, 2.912, 11.862], [2.15, 1.126, 6.182], [9.974, 0.565, 7.62], [9.91, 5.659, 6.59], [6.497, 2.114, 6.943], [4.691, 4.43, 9.445], [7.138, 0.727, 6.372], [8.573, 0.145, 11.49], [8.919, 4.444, 7.061], [8.658, 4.427, 8.68], [4.135, 9.626, 8.885], [8.671, 4.945, 10.194], [5.489, 9.212, 9.658], [1.389, 4.089, 13.078], [6.092, 4.233, 8.558], [1.893, 9.802, 12.247], [2.488, 2.455, 7.078], [8.942, 10.105, 8.438], [6.124, 3.7, 7.014], [1.508, 7.546, 6.3], [8.492, 1.073, 5.527], [7.246, 5.107, 10.928], [8.806, 0.278, 9.896], [9.322, 6.416, 10.246], [3.309, 4.565, 8.544], [6.03, 0.002, 5.426], [0.724, 1.404, 5.45], [4.538, 3.143, 10.433], [3.516, 2.697, 25.085], [5.266, 3.814, 25.366], [0.02, 5.224, 24.884], [5.26, 5.185, 26.835], [1.689, 6.578, 22.893], [7.052, 0.226, 22.722], [7.026, 5.493, 22.808], [7.019, 1.231, 26.476], [7.017, 10.474, 24.894], [8.979, 1.311, 22.649], [1.765, 10.435, 26.848], [5.28, 2.828, 21.635], [7.014, 7.948, 25.076], [5.125, 9.326, 23.037], [1.824, 9.286, 23.186], [1.945, 2.258, 16.331], [1.625, 7.914, 21.348], [3.45, 0.23, 22.78], [-0.038, 5.403, 22.747], [1.898, 3.012, 21.554], [3.505, 5.225, 24.884], [8.551, 2.922, 21.473], [8.77, 3.813, 25.369], [8.763, 5.188, 26.836], [3.379, 8.852, 17.472], [5.304, 4.097, 23.283], [8.772, 10.435, 26.846], [5.267, 10.436, 26.849], [5.264, 9.066, 25.376], [3.544, 5.609, 22.807], [3.513, 10.473, 24.892], [5.332, 6.63, 23.049], [0.019, 2.698, 25.087], [3.51, 6.476, 26.47], [1.767, 3.815, 25.372], [0.123, 0.126, 22.761], [0.018, 10.476, 24.888], [0.013, 7.95, 25.08], [5.27, 2.378, 26.895], [1.759, 7.628, 26.899], [8.691, 4.074, 23.22], [7.089, 9.346, 21.302], [6.948, 1.623, 21.261], [3.518, 1.228, 26.476], [9.606, -0.074, 17.407], [8.777, 6.624, 23.047], [3.431, 8.19, 14.836], [1.769, 2.378, 26.903], [5.264, 7.626, 26.898], [-0.016, 9.257, 21.274], [3.629, 4.155, 21.424], [7.012, 6.478, 26.465], [1.748, 4.606, 19.9], [7.009, 5.224, 24.88], [5.45, 7.99, 21.504], [8.765, 9.066, 25.372], [0.019, 1.227, 26.476], [3.576, 7.156, 21.346], [1.734, 1.42, 23.021], [8.778, 8.031, 21.533], [7.021, 2.699, 25.082], [8.76, 7.628, 26.896], [6.938, 4.136, 21.334], [1.783, 4.126, 23.23], [1.762, 9.066, 25.373], [3.512, 7.949, 25.085], [4.228, 4.814, 15.158], [2.786, 9.752, 20.851], [1.763, 5.186, 26.846], [8.768, 2.378, 26.902], [8.79, 9.326, 23.226], [0.012, 6.48, 26.469], [1.719, 7.158, 19.275], [10.388, 6.717, 21.148], [0.409, 0.928, 16.58], [5.031, -0.181, 15.511], [1.396, 5.628, 18.701], [4.3, 2.181, 18.38], [7.076, 10.084, 11.683], [8.644, 3.761, 16.576], [5.299, 2.938, 19.438], [10.085, 1.502, 15.373], [5.189, 8.451, 19.406], [3.289, 1.418, 12.037], [1.364, 10.138, 15.802], [8.365, 4.595, 15.111], [7.066, 6.836, 21.187], [5.532, 8.02, 16.631], [3.528, 1.604, 21.221], [2.272, 4.851, 17.255], [5.101, 8.764, 15.152], [7.31, 6.027, 15.241], [0.848, 1.265, 20.681], [8.753, 8.291, 18.939], [5.101, 9.266, 18.001], [9.506, 3.61, 18.127], [5.421, 4.385, 14.124], [2.768, 3.68, 16.117], [8.475, 8.256, 16.0], [0.086, 2.384, 17.89], [6.871, 9.807, 17.762], [10.179, 5.206, 18.382], [6.525, 8.353, 14.14], [9.86, 5.65, 15.054], [-0.047, 3.763, 21.432], [8.455, 9.145, 17.581], [5.231, 1.332, 23.057], [4.594, 0.441, 18.449], [4.326, 2.99, 16.845], [1.289, 7.451, 16.437], [8.544, 3.131, 19.379], [2.179, 0.605, 19.814], [5.667, 5.672, 12.94], [2.288, 8.657, 16.132]]}, "notes_on_the_results": {"note": "This is one small cell. Its step scatters from cell to cell by 0.6 to 1.2 V, depending on the layer, so only the mean of many is a prediction. A state's shares are as the DFT code divides it among the atoms, and another division would give other shares. In 27 of the 111 cells in the mean, cutting 3 bonds or fewer would part the two films. The other 84 have a mean shift of −0.61 ± 0.08 V."}, "run_times": ["melt and quench of 2 cells with the learned potential PET-MAD, 64 runs (186 atoms): 2,496 to 8,073 s each on 4 vCPUs (AMD EPYC, Intel Xeon).", "r²SCAN relaxation, 127 runs (186 atoms): 136 to 1,476 s each on 16 vCPUs (AMD EPYC, Intel Xeon).", "HSE06 single point, 4 runs (186 atoms): 783 to 1,793 s each on 16 vCPUs (AMD EPYC, Intel Xeon)."]}